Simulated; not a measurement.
{"formula": "BaBPO5", "space_group": "P3_121", "property": "spin–orbit splittings at the band edges", "method": {"name": "r²SCAN with spin–orbit coupling", "program": "dft", "known_error": "In our tests on 11 semiconductors with no atom heavier than tellurium, r²SCAN's split-off energies were typically 5% under the measured ones (in Carrier and Wei, arXiv:cond-mat/0403409), while its gaps are usually too narrow, and its spin splittings have had only one test against measurement (Sakano et al., arXiv:1205.3005)."}, "notes": ["The bands, and so the gap, were made self-consistent with spin–orbit coupling, with no atom moved.", "The remaining notes are on the crystal's structure and ground state.", "The gap in r²SCAN is typically 20 to 30% too narrow, by our tests."], "values": {"r²SCAN_gap_without_the_coupling_eV": 6.4, "r²SCAN_gap_with_the_coupling_eV": 6.4, "valence_top_at": "Γ", "conduction_bottom_at": "Γ", "valence_spin_splitting_meV": 0, "valence_spin_splitting_coefficient_α_eV_Å": "under 0.05", "conduction_spin_splitting_meV": 0, "conduction_spin_splitting_coefficient_α_eV_Å": "under 0.05"}, "structure": {"cell": {"a": 7.136, "c": 6.996}, "sites": [["Ba", "3a", 0.3939, 0, "1/3"], ["B", "3a", 0.9068, 0, "1/3"], ["P", "3b", 0.389, 0, "5/6"], ["O", "3b", 0.9596, 0, "5/6"], ["O", "6c", 0.1391, 0.3216, 0.0368], ["O", "6c", 0.1432, 0.5702, 0.2994]], "relaxed_in": "r²SCAN", "starting_structure": "a calculated one from the Materials Project"}, "ground_state": {"method": "r²SCAN", "program": "dft", "energy_above_hull_meV_per_atom": 0, "magnetic_order": "none"}, "notes_on_the_results": {"notes": ["Without the coupling, neither edge is a threefold level that lies clear of the other bands, so no split-off energy is given.", "Spins at the valence edge: the band's two branches lie within 1 meV of each other. Near Γ they have no splitting that is linear in k, or one with a coefficient under 0.05 eV Å.", "Spins at the conduction edge: the band's two branches lie within 1 meV of each other. Near Γ they have no splitting that is linear in k, or one with a coefficient under 0.05 eV Å."]}, "run_times": {"this_property": ["r²SCAN+SOC single point with band energies (24 atoms, 48 k-points, with a search for the band edges over many further k-points): 78 s on 16 vCPUs (Intel Xeon)."]}}